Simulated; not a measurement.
{"formula": "La4CNF2", "space_group": "P2/m", "property": "electric field gradients and quadrupole couplings", "method": {"name": "r²SCAN", "program": "dft", "known_error": "In our tests on 74 crystals, 83 quadrupole couplings of various elements lay typically 10% from the measured ones, and within 25% four times in five, though small ones can be far off."}, "notes": ["The gradients are for atoms at rest. Vzz is the tensor's principal value of largest size. A coupling is the size of eQVzz/h, for the isotope's tabulated quadrupole moment Q (Stone, IAEA, INDC(NDS)-0833, 2021). A site's number counts its element's sites in the structure's order."], "caution": "Some of these results are doubtful; see the notes after them.", "values": {"sites": {"La1": {"Vzz_1e21_V_per_m2": -3.23, "asymmetry": 0.87, "isotope": "139La", "quadrupole_coupling_size_MHz": 16.1, "highest_NQR_line_MHz": 3.17}, "La2": {"Vzz_1e21_V_per_m2": -4.05, "asymmetry": 0.93, "isotope": "139La", "quadrupole_coupling_size_MHz": 20.2, "highest_NQR_line_MHz": 3.92}, "C": {"Vzz_1e21_V_per_m2": 0.34, "asymmetry": 0.07}, "N": {"Vzz_1e21_V_per_m2": 0.45, "asymmetry": 0.63, "Vzz_axis": "at 49° to its shortest bond (to La)", "isotope": "14N", "quadrupole_coupling_size_MHz": 0.22, "highest_NQR_line_MHz": 0.2}, "F1": {"Vzz_1e21_V_per_m2": -0.3, "asymmetry": 0.27}, "F2": {"Vzz_1e21_V_per_m2": -0.33, "asymmetry": 0.49}}}, "structure": {"cell": {"a": 6.444, "b": 3.737, "c": 6.653, "beta": 108.95}, "sites": [["La", "2m", 0.2614, 0, 0.7771], ["La", "2n", 0.2455, 0.5, 0.2264], ["C", "1a", 0, 0, 0], ["N", "1e", 0.5, 0.5, 0], ["F", "1f", 0, 0.5, 0.5], ["F", "1g", 0.5, 0, 0.5]], "relaxed_in": "r²SCAN", "starting_structure": "a calculated one from the Alexandria database"}, "ground_state": {"method": "r²SCAN", "program": "dft", "energy_above_hull_meV_per_atom": 38, "magnetic_order": "none"}, "notes_on_the_results": {"notes": ["By Löwdin's projections, N's p orbital along the axis of Vzz holds 1.36 electrons, and the two across it 1.35 each on average. These counts move charge from anions to cations, so they compare only between sites with like neighbours, and to about 0.03 electron. In our tests an imbalance of under 0.2 electron followed the gradient poorly.", "At La1, La2, C, F1 and F2, a coarser mesh of k-points may change the gradient by up to a quarter, or by 0.04 × 10²¹ V/m² where it is small.", "Where the asymmetry is near 1, Vzz's sign and axis say little."]}, "run_times": {"this_property": ["r²SCAN single point with electric field gradients, 2 runs (8 atoms): 18 s (1,260 k-points) and 26 s (2,640 k-points) on 16 vCPUs (AMD EPYC).", "r²SCAN single point (8 atoms, 616 k-points): 11 s on 16 vCPUs (AMD EPYC).", "Together these used 15 vCPU-minutes."]}}